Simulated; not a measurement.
{"formula": "C5H5ClN4", "space_group": "Cmce", "property": "refractive index and optical absorption", "method": {"name": "r²SCAN+rVV10 by independent particles, moved to HSE06's gap, without excitons, local fields, phonons or spin–orbit coupling", "program": "dft", "known_error": "In our tests on three crystals of molecules or rare-gas atoms the refractive index was 6 to 9% too high, partly because their relaxed cells are denser than the measured ones."}, "notes": ["Local fields, which are strong in a molecule or a molecular ion, would lower the index most along its bonds, and can halve the birefringence.", "The onsets rest on HSE06's gap, which is too narrow in such crystals, and leave out excitons, which lower a real edge and so take back much of that error, or reverse it. In our two tests, that gap lay 0.3 and 0.4 eV above the measured edge of absorption.", "The remaining notes are on the crystal's structure and ground state.", "In a crystal of molecules, the gap in r²SCAN+rVV10 was typically 35 to 45% narrower than by G₀W₀ in our tests."], "values": {"refractive_index_at_long_wavelengths": 1.76, "electronic_permittivity": 3.09, "refractive_index_at_589_nm": 1.8, "refractive_index_at_589_nm_by_polarisation": {"along a": 1.51, "along b": 1.9, "along c": 1.95}, "birefringence_at_long_wavelengths": 0.394, "birefringence_at_589_nm": 0.438, "abbe_number": 25, "onset_of_direct_absorption_at_1_per_μm_eV": 3.96, "onset_above_band_gap_eV": 0.06, "onset_of_direct_absorption_at_10_per_μm_eV": 5.0, "direct_absorption_at_589_nm_per_μm": 0, "efficiency_of_an_ideal_solar_cell_0.5_μm_thick_by_direct_absorption_percent": 0.0}, "structure": {"cell": {"a": 6.29, "b": 9.784, "c": 21.352}, "sites": [["C", "8f", 0, 0.0136, 0.1167], ["C", "8f", 0, 0.0293, 0.1805], ["C", "8f", 0, 0.0873, 0.7811], ["C", "8f", 0, 0.2093, 0.4613], ["C", "8f", 0, 0.2243, 0.8644], ["H", "8f", 0, 0.0601, 0.3881], ["H", "8f", 0, 0.0776, 0.7304], ["H", "8f", 0, 0.0951, 0.0824], ["H", "8f", 0, 0.1309, 0.2006], ["H", "8f", 0, 0.1442, 0.5023], ["N", "8f", 0, 0.1157, 0.9049], ["N", "8f", 0, 0.157, 0.9657], ["N", "8f", 0, 0.164, 0.4014], ["N", "8f", 0, 0.2148, 0.803], ["Cl", "8f", 0, 0.1401, 0.6165]], "relaxed_in": "r²SCAN+rVV10", "starting_structure": "a measured one from the Crystallography Open Database"}, "ground_state": {"method": "r²SCAN+rVV10", "program": "dft", "energy_above_hull_meV_per_atom": 263, "magnetic_order": "none"}, "notes_on_the_results": {"notes": ["Every transition is moved up by 0.92 eV, which makes the least direct gap 3.95 eV, as in HSE06. The band gap in HSE06 is 3.90 eV, and without phonons nothing is absorbed between the two.", "The transition across r²SCAN+rVV10's least direct gap, at Γ, is weak: its Kane energy 2|p|²/m is 0.23 eV, as a mean over polarisations (0.00 along a, 0.00 along b and 0.68 along c). That is summed over the 2 transitions within about 0.03 eV of the lowest. The first transition at that point whose mean Kane energy is 1 eV or more lies 0.93 eV higher.", "Some polarisation reaches 1 per μm at 3.95 eV, and at 4.28 eV all of them do, a spread of 0.34 eV. By axis, it is first reached at 4.28 eV along a, 4.03 eV along b and 3.95 eV along c.", "Up to 11 eV, the mean ε₂, smoothed by 0.1 eV, has peaks of 4.4 at 5.5 eV, 4.6 at 6.7 eV and 0.86 at 7.5 eV."]}, "run_times": {"this_property": ["HSE06 single point with band energies (60 atoms, 16 k-points, bands at 3 k-points): 30 s on 32 vCPUs (Intel Xeon).", "r²SCAN+rVV10 single point with independent-particle optics (60 atoms, 24 k-points, 12-point k-mesh for the optics, 257 bands, k·p interpolation between the k-points): 52 s on 16 vCPUs (Intel Xeon).", "r²SCAN+rVV10 single point with independent-particle optics (60 atoms, 24 k-points, 1 k-point for the optics, 86 empty bands): 33 s on 16 vCPUs (Intel Xeon).", "Together these used 39 vCPU-minutes."]}}